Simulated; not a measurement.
{"formula": "Cs3Pb2I2Br5", "space_group": "I4/mmm", "property": "effective masses", "method": {"name": "r²SCAN+rVV10 without spin–orbit coupling or phonons, as the bare bands' conductivity masses, averaged over each edge's carriers at 300 K", "program": "The DFT code and BoltzTraP2 26.3.1", "known_error": "Without spin–orbit coupling, masses in compounds of Tl, Pb, Bi, Po or At can be far off, and in our tests on two lead chalcogenides were about four times the measured ones or more."}, "notes": ["A carrier's mass is the harmonic mean over directions.", "The distance to the next band is the least at one k-point, among the states within 0.1 eV of the edge.", "Spin–orbit coupling on its heavy atoms can change the masses markedly.", "Values are capped at 50 mₑ. A heavier mass is only rough, and the interpolation's noise can make it far too light.", "Coordinates of k are in the reciprocal axes of the conventional cell.", "The remaining notes are on the crystal's structure and ground state.", "Without spin–orbit coupling, the gap in r²SCAN+rVV10 of a halide of Tl or Pb is typically about 10% too narrow.", "With spin–orbit coupling a gap in r²SCAN+rVV10 is usually too narrow, so it needn't be nearer the real one than the gap without."], "structure": {"cell": {"a": 5.866, "c": 30.45}, "sites": [["Cs", "2a", 0, 0, 0], ["Cs", "4e", 0, 0, 0.1738], ["Pb", "4e", 0, 0, 0.402], ["I", "4e", 0, 0, 0.2984], ["Br", "2b", 0, 0, 0.5], ["Br", "8g", 0, 0.5, 0.0917]], "relaxed_in": "r²SCAN+rVV10", "starting_structure": "a calculated one from the Alexandria database"}, "values": {"electron_mass_mₑ": 0.33, "electron_masses_by_direction_mₑ": {"in the ab plane": 0.23, "along c": 5.4}, "electron_density_of_states_mass_mₑ": 0.77, "effective_density_of_conduction_states_at_300_K_per_cm3": 1.7e+19, "conduction_bottom_at": "zone-boundary point k = (0.5, 0.5, 0)", "distance_to_the_next_conduction_band_eV": 0.0, "hole_mass_mₑ": 0.37, "hole_masses_by_direction_mₑ": {"in the ab plane": 0.24, "along c": "over 50"}, "hole_density_of_states_mass_mₑ": 0.75, "effective_density_of_valence_states_at_300_K_per_cm3": 1.6e+19, "valence_top_at": "zone-boundary point k = (0.5, 0.5, 0)", "distance_to_the_next_valence_band_eV": 0.28}, "ground_state": {"method": "r²SCAN+rVV10", "program": "dft", "energy_above_hull_meV_per_atom": 18, "magnetic_order": "none"}, "notes_on_the_results": {"notes": ["Holes, whose edge lies at the zone-boundary point k = (0.5, 0.5, 0): 0.24 mₑ in the ab plane and 3900 along c, with a harmonic mean of 0.37. Their density-of-states mass, with all bands and valleys, is 0.75 mₑ. At the edge's own wavevector, the next band lies 0.28 eV lower. Among the states within 0.1 eV of the edge, that vertical distance is no smaller."]}, "run_times": {"this_property": ["r²SCAN+rVV10 single point with band energies, 2 runs (12 atoms, 25 k-points): 7 s (bands at 1 k-point) and 33 s (bands at 18 k-points) on 4 vCPUs.", "r²SCAN+rVV10 single point with band energies, 5 runs (12 atoms, 25 k-points): from 15 s (bands at 50 k-points) to 53 s (bands at 320 k-points) on 16 vCPUs, summing to 2.3 min.", "BoltzTraP2, band interpolation and Boltzmann transport (12 atoms, 6 bands, 400 irreducible k-points): 6 s on 4 vCPUs (AMD EPYC).", "Together these used 40 vCPU-minutes."]}}